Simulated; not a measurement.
{"formula": "LaIrSn2", "space_group": "Cmcm", "property": "optical response and colour of a metal", "method": {"name": "r²SCAN", "program": "dft", "known_error": "In our tests on 21 metals, its reflectance near 633 nm missed the measured one by 4 percentage points in the median, but by 19 to 28 in copper, TiN and AuAl₂, and in an earlier test by 38 in VN."}, "notes": ["The spectrum is that of independent particles, without local fields or spin–orbit coupling. The free electrons' damping isn't calculated, but taken as 0.1 eV. The transitions between bands are smeared by 0.1 eV, and their lifetimes, which would smooth peaks and dips, are left out.", "A reflectance is a flat surface's at normal incidence, and the colour is that of its mirror reflection in daylight. They and ε are means over polarisations. The film is free-standing and has that mean ε, and the sunlight is AM1.5G. The sphere is far smaller than the wavelength, and a value for a range is a mean over photon energy. The dip is the lowest clear local minimum from 390 to 750 nm, and its place is only rough.", "r²SCAN misplaces the f levels of La, so the transitions from or to them are unreliable.", "The lowest plasmon is taken as the first energy at which ε₁ rises through zero with an ε₂ under 2, or under 5 if that zero is sharp. The strongest peak of energy loss can lie far higher. Over 8 eV ε₁ often grazes zero, so the plasmon can be many eV wide, and another zero could have counted. Its energy hasn't been tested against measurement."], "structure": {"cell": {"a": 4.564, "b": 19.001, "c": 4.627}, "sites": [["La", "4c", 0, 0.1139, 0.25], ["Ir", "4c", 0, 0.322, 0.25], ["Sn", "4c", 0, 0.4566, 0.25], ["Sn", "4c", 0, 0.749, 0.25]], "relaxed_in": "r²SCAN", "starting_structure": "a calculated one from the Alexandria database"}, "values": {"unscreened_plasma_energy_of_free_electrons_eV": 4.29, "least_unscreened_plasma_energy_over_polarisations_eV": 2.38, "polarisation_of_plasmon_and_onset": "along c", "lowest_plasmon_eV": 13.61, "interband_onset_eV": null, "reflectance_percent": {"450 nm": 39, "550 nm": 45, "633 nm": 48, "650 nm": 47}, "permittivity_at_633_nm": {"ε1": 2.2, "ε2": 16}, "dip_in_reflectance": {"wavelength_nm": 420, "reflectance_percent": 38}, "interband_ε2": {"0.5 eV": 38, "0.75 eV": 29, "1 eV": 20, "1.25 eV": 18, "1.5 eV": 14, "2 eV": 16, "3 eV": 11, "5 eV": 8.9}, "colour_CIELAB": {"L*": 73, "a*": 1, "b*": 6, "C*": 6}, "sunlight_absorbed_by_an_opaque_piece_percent": 48, "daylight_through_a_10_nm_film_percent": 32, "width_of_hyperbolic_range_eV": 0.0, "absorption_of_a_small_sphere_in_water_um2_per_um3": {"400 to 700 nm": 17, "700 to 1350 nm": 8.3}, "mean_interband_ε2_from_800_to_2500_nm": 23}, "ground_state": {"method": "r²SCAN", "program": "dft", "energy_above_hull_meV_per_atom": 13, "magnetic_order": "none"}, "notes_on_the_results": {"notes": ["The free electrons' plasma energy is 4.29 eV (4.7 along a, 2.4 along b and 5.2 along c). The plasmon is given for light polarised along c, where the crystal conducts best. That polarisation's ε₁ first rises through zero at 1.54 eV, but with an ε₂ of 11 that is too damped to count as a plasmon. The lowest zero that is sharp, or has little loss, is the plasmon at 13.61 eV.", "Up to 8 eV, the mean ε₂ of the transitions between bands has a local peak of 13 at 3.3 eV. For light polarised along c, the ε₂ of the transitions between bands is already over 1 at 0.3 eV, the lowest energy that is looked at, so no onset is given. A clear window, in which it stays under 1 just above the plasmon, is looked for only where the plasmon lies under 5 eV.", "At 633 nm, depending on the polarisation, it reflects 43% along a, 51% along b and 49% along c, a contrast of 8 points.", "The absorption of a small sphere of it in water has no strong, clear peak between 0.5 and 5 eV, but rises to 53 μm² per μm³ by 5 eV. The sphere's plasmon needs ε₁ near −3.5 and a small ε₂.", "From 3.48 eV to 4.97 eV, ε₁ is negative for one polarisation and positive for another, and that is the widest of several such stretches. But to count as hyperbolic it has to be larger in size than ε₂ in both, and no such range is 0.05 eV wide. Within that stretch it comes nearest at 4.22 eV, where ε is 3.4 + 9.8i along a, −3.9 + 11i along b and −0.22 + 11i along c.", "The remaining notes are on the crystal's structure and ground state.", "The crystal lies 13 meV per atom above another structure of this formula, one built by analogy with a form of LaRhSn₂, in space group Cmcm too but with its atoms arranged differently."]}, "run_times": {"this_property": ["r²SCAN single point with independent-particle optics (8 atoms, 320 k-points, 160-point k-mesh for the optics, 148 bands, k·p interpolation between the k-points): 2.0 min on 4 vCPUs (Intel Xeon)."]}}